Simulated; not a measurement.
{"formula": "Gd4GaSbS9", "space_group": "Aea2", "property": "a calculation that gave no result", "of": "the band gap in LAK, TASK, mTASK or HLE17, semilocal stand-ins for a hybrid", "method": {"name": "a meta-GGA made for gaps, starting from the crystal as relaxed in r²SCAN", "program": "VASP 6.6.1", "settings": {"functional": "TASK"}, "in_general": "Each meta-GGA is self-consistent on the ground state's structure and magnetic order, without spin–orbit coupling. Against measured gaps, our mean signed errors for s–p semiconductors and for insulators over 4.5 eV were: TASK +0.1 and −0.5 eV, mTASK +0.4 and +0.5, LAK −0.2 and −2.4, HLE17 −0.3 and −1.7, and r²SCAN −0.6 and −2.5. All were low for oxides with empty d shells, and TASK averaged −0.7 in oxides and fluorides. VASP gives the levels, and our own scripts find the band edges. Any check in GPAW calls Libxc through a wrapper of our own for LAK and HLE17, and makes some of its PAW files afresh."}, "notes": ["Its times may leave out other runs that it had begun."], "structure": {"cell": {"a": 13.603, "b": 13.979, "c": 14.227}, "sites": [["Gd", "8b", 0.0995, 0.1719, 0], ["Gd", "8b", 0.1041, 0.1102, 0.4509], ["Gd", "8b", 0.185, 0.1661, 0.718], ["Gd", "8b", 0.1878, 0.3906, 0.4909], ["Ga", "8b", 0.0909, 0.3951, 0.227], ["Sb", "8b", 0.1141, 0.4213, 0.7633], ["S", "4a", 0, 0, 0.0069], ["S", "4a", 0, 0, 0.6359], ["S", "8b", 0.011, 0.1925, 0.8198], ["S", "8b", 0.0697, 0.2536, 0.5747], ["S", "8b", 0.0812, 0.0936, 0.2543], ["S", "8b", 0.0997, 0.4097, 0.935], ["S", "8b", 0.1882, 0.3019, 0.1324], ["S", "8b", 0.1977, 0.4865, 0.3143], ["S", "8b", 0.2451, 0.2326, 0.3861], ["S", "8b", 0.247, 0.0581, 0.0702]], "relaxed_in": "r²SCAN", "starting_structure": "a measured one from the Crystallography Open Database"}, "notes_on_the_results": {"notes": ["It was stopped before it finished."]}, "run_times": {"this_calculation": ["VASP, TASK ground state and band-edge search, including its r²SCAN start, unfinished (60 atoms, 8 k-points, spin-polarised): 13 h on 60 vCPUs (Intel Xeon)."]}}